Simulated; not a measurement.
{"formula": "Cu2SnTe2", "space_group": "C2/c", "property": "Bader charges", "method": {"name": "r²SCAN+rVV10, with Bader's analysis of the density", "program": "our DFT code", "known_error": "In our tests on over 100 crystals, our DFT code's and VASP's mean charges of an element differed by 0.01 e in the median, and by about 0.3 e at most, in perchlorates, where our DFT code's match a calculation with all the electrons."}, "notes": ["A Bader charge is not an oxidation state: in a salt it's usually smaller, and in an alloy it also counts how the atoms share the space.", "Our own script averages the atoms' charges, and gives any maximum of the density on a bond between two like atoms of a non-metal or metalloid to those atoms.", "The values leave out spin–orbit coupling.", "The remaining notes are on the crystal's structure and ground state.", "r²SCAN+rVV10 puts Cu's and Ag's filled d levels too high, so such a compound's gap is typically 0.6 to 1.1 eV too narrow, and can close."], "structure": {"cell": {"a": 8.28, "b": 13.012, "c": 6.256, "beta": 129.57}, "sites": [["Cu", "8f", 0.1658, 0.0321, 0.0598], ["Sn", "4e", 0, 0.393, 0.25], ["Te", "4e", 0, 0.13, 0.25], ["Te", "4e", 0, 0.6313, 0.25]], "relaxed_in": "r²SCAN+rVV10", "starting_structure": "a calculated one from the Alexandria database"}, "values": {"mean_charges_e": {"Cu": 0.15, "Sn": 0.64, "Te": -0.47}, "mean_basin_volumes_Å3": {"Cu": 16.0, "Sn": 24.5, "Te": 36.7}}, "ground_state": {"method": "r²SCAN+rVV10", "program": "our DFT code", "energy_above_hull_meV_per_atom": 116, "magnetic_order": "none"}, "run_times": {"this_property": ["Our DFT code, r²SCAN+rVV10 single point with Bader charges (10 atoms, 144 k-points): 31 s on 4 vCPUs (AMD EPYC)."]}}